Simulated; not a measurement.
{"formula": "BaPdP", "space_group": "P2_1/c", "property": "spin–orbit splittings at the band edges", "method": {"name": "r²SCAN with spin–orbit coupling", "program": "dft", "known_error": "In our tests on 11 semiconductors with no atom heavier than tellurium, r²SCAN's split-off energies were typically 5% under the measured ones (in Carrier and Wei, arXiv:cond-mat/0403409), while its gaps are usually too narrow, and its spin splittings have had only one test against measurement (Sakano et al., arXiv:1205.3005)."}, "notes": ["The bands, and so the gap, were made self-consistent with spin–orbit coupling, with no atom moved.", "The crystal has an inversion, which with time reversal keeps every level twofold, so no band's spins are split.", "Coordinates of k are in the reciprocal axes of the conventional cell."], "caution": "The crystal's structure or ground state is in some doubt; see the notes after the results.", "structure": {"cell": {"a": 6.209, "b": 7.78, "c": 7.862, "beta": 128.26}, "sites": [["Ba", "4e", 0.1295, 0.0189, 0.3178], ["Pd", "4e", 0.5002, 0.623, 0.38], ["P", "4e", 0.4258, 0.6741, 0.6378]], "relaxed_in": "r²SCAN+rVV10", "starting_structure": "a calculated one from the Materials Project"}, "values": {"r²SCAN_gap_without_the_coupling_eV": 0.2, "r²SCAN_gap_with_the_coupling_eV": 0.19, "valence_top_at": "near k = (0.4, 0.41, −0.02)", "conduction_bottom_at": "zone-boundary point k = (0.5, 0.5, −0.5)", "valence_spin_splitting_meV": 0, "valence_spin_splitting_coefficient_α_eV_Å": 0, "conduction_spin_splitting_meV": 0, "conduction_spin_splitting_coefficient_α_eV_Å": 0}, "ground_state": {"method": "r²SCAN+rVV10", "program": "dft", "energy_above_hull_meV_per_atom": 9, "magnetic_order": "none"}, "notes_on_the_results": {"notes": ["Without the coupling, neither edge is a threefold level that lies clear of the other bands, so no split-off energy is given.", "The remaining notes are on the crystal's structure and ground state.", "The crystal lies 9 meV per atom above another structure of this formula, one built by analogy with a form of BaPtP, in space group P2_13.", "In r²SCAN+rVV10, a gap as narrow as this crystal's is often half the real one, or less."]}, "run_times": {"this_property": ["r²SCAN single point, 2 runs (12 atoms): 12 s (36 k-points) and 27 s (126 k-points) on 4 vCPUs (Intel Xeon).", "r²SCAN single point with band energies, 2 runs (12 atoms, 72 k-points): 9 s (bands at 41 k-points) and 19 s (bands at 163 k-points) on 16 vCPUs (Intel Xeon).", "r²SCAN single point with band energies, 2 runs (12 atoms, 72 k-points): 25 s (bands at 15 k-points) and 27 s (bands at 25 k-points) on 4 vCPUs (Intel Xeon).", "r²SCAN+SOC single point with band energies (12 atoms, 60 k-points, with a search for the band edges over many further k-points): 27 s on 16 vCPUs (Intel Xeon).", "Together these used 21 vCPU-minutes."]}}